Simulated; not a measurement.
{"formula": "Cu2GeSe3", "space_group": "Cc", "property": "point defect", "of": {"defect": "Al on Ge's site"}, "method": {"name": "r²SCAN supercell at one k-point, searched from several starting structures in PBEsol, corrected for its size, and set against HSE06's band edges", "program": "VASP 6.6.1, with our DFT code for the band edges and the permittivity, and pydefect 0.10.1 for the correction", "known_error": "Twenty-four acceptors' levels were 0.26 eV from measured ones on average, and mostly too deep; formation energies were 0.5 eV off for Schottky and Frenkel pairs, nearly all in halides, and a like calculation of neutral oxygen vacancies was 0.8 eV off; those tests had no host whose gap r²SCAN closes."}, "notes": ["Aligned by the mean electrostatic potential, HSE06's valence-band top lies 0.48 eV below r²SCAN's, and its conduction-band bottom 0.09 eV below r²SCAN's, whose gap is 0.07 eV with the supercell's settings. Unless it is said below, a deep level stays put while those edges move, so its depth changes by that edge's shift.", "Only the nearest neighbours are listed, so longer bonds may be left out.", "The remaining notes are on the crystal's structure and ground state.", "r²SCAN puts Cu's and Ag's filled d levels too high, so such a compound's gap is typically 0.6 to 1.1 eV too narrow, and can close."], "caution": "Some of these results are doubtful; see the notes after them.", "values": {"host_band_gap_eV": 0.46, "stable_charges": [0, -1], "further_charges_may_be_stable": true, "transition_levels": [{"charges": "0/-1", "above_valence_band_eV": null, "below_conduction_band_eV": null}], "formation_energy_with_fermi_level_at_valence_band_top_eV": {"0": null, "-1": 0.55}, "formation_energy_with_fermi_level_in_mid_gap_eV": 0.32, "growth_for_these_energies": {"favours_the_defect": "most", "chemical_potentials_from_elements_at_0_K_eV": {"Al": -1.89, "Ge": 0.0}, "in_equilibrium_with": ["the phases into which the crystal would decompose, in its place", "elemental Ge", "solid Cu₅Ge₂Se₇ (structure by analogy)", "solid CuAlGeSe₄ from the Materials Project"]}}, "structure": {"cell": {"a": 6.784, "b": 11.822, "c": 6.826, "beta": 109.16}, "sites": [["Cu", "4a", 0, 0.0842, 0], ["Cu", "4a", 0.0117, 0.2521, 0.5025], ["Ge", "4a", 0.0228, 0.4129, 0.0196], ["Se", "4a", 0.3798, 0.0847, 0.1314], ["Se", "4a", 0.3851, 0.2498, 0.6321], ["Se", "4a", 0.3931, 0.4151, 0.1281]], "relaxed_in": "r²SCAN", "starting_structure": "a measured one from the Crystallography Open Database"}, "ground_state": {"method": "r²SCAN", "program": "our DFT code", "energy_above_hull_meV_per_atom": 12, "magnetic_order": "none"}, "notes_on_the_results": {"notes": ["Charges from +1 to −1 were calculated, in a supercell of 48 atoms whose images lie 10.4 Å apart. There, at one mean-value k-point, away from Γ, VASP relaxed six defect structures with PBEsol, and then, with r²SCAN, the best at each charge that the defect held. A relaxation stops, often at its first step in the second functional, once it is predicted to gain under 4 meV more in the first or 8 meV in the second, and that gain is counted. One that runs out of steps may have up to 50 meV left. The size correction (after Kumagai and Oba) uses a static permittivity of 14.4 to 19.3 by axis, from our DFT code's perturbation theory with r²SCAN. That functional gives this crystal a direct gap of only 0.12 eV, so the permittivity is a rough one, from a coarse k-mesh that avoids the points of high symmetry.", "The level (0/−1) isn't settled: at a charge of 0, no state was found that holds its hole, but with a calculated band mass of 20 free-electron masses that would be bound too tightly for a hydrogen-like model. It isn't known whether the defect can turn positive.", "At a charge of −1, it has 4 Se at 2.34 to 2.48 Å, where Ge had 4 Se at 2.37 to 2.51 Å.", "These energies put the crystal 12 meV per atom above its competing phases of other formulas, which is within the functional's error, so it is taken as level with them, which narrows the chemical potentials' range or fixes them.", "These further numbers aren't settled. With a calculated band mass of 20 free-electron masses, a hydrogen-like model would bind the hole at a charge of 0 by roughly 1 eV, though it doesn't hold for so tight an orbit.", "These numbers aren't settled, and are only for information. With the Fermi level at the valence-band top, the formation energy came out at 0.40 eV or less at a charge of 0. A bound isn't a run's energy, but that of the next charge with a weakly bound carrier added."]}, "run_times": {"this_property": ["Our DFT code, r²SCAN single point (12 atoms, 36 k-points): 11 s on 4 vCPUs (Intel Xeon 6975P-C).", "Our DFT code, HSE06 single point with band energies, 2 runs (12 atoms, 4×4×4 k-mesh): 3.0 min (bands at 4 k-points) and 3.8 min (bands at 5 k-points) on 16 vCPUs (AMD EPYC).", "Our DFT code, HSE06 single point (12 atoms, 4×4×4 k-mesh): 2.2 min on 16 vCPUs (AMD EPYC).", "Our DFT code, r²SCAN single point with band energies (12 atoms, 80 k-points, bands at 4 k-points): 23 s on 4 vCPUs (AMD EPYC).", "Our DFT code, r²SCAN DFPT permittivity and Born charges with their ground state (12 atoms, 36 k-points): 4.6 min on 16 vCPUs (AMD EPYC).", "Our DFT code, r²SCAN DFPT Γ-point phonons with their ground state (12 atoms, 36 k-points): 34 min on 16 vCPUs (AMD EPYC).", "pydefect, finite-size charge corrections, 5 runs: 3 s each on 4 vCPUs (AMD EPYC), summing to 15 s.", "Its runs, timed or not, include those on the perfect crystal, and any on an element, but not those behind its hull of competing phases."]}}